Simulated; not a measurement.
{"series": "Binding of C₅HF₆O₂⁻, to give M(II) with 1 × hexafluoroacetylacetonate, at a net charge of +1", "what_changes": "the element M", "about": "These values are gathered from the members' own records, and the series may have further members that aren't given here. A pair of members is compared in the methods that have both. The methods disagree on it if two put it in opposite orders, each by more than any stated margin, and it's otherwise too close to tell if one is within that margin. Signs are counted likewise. A percentage is null where the mean size is within the margin. Agreement between methods doesn't show that they're right.", "quantities": [{"quantity": "log₁₀ K of binding, with 12 outer waters", "methods_and_checks": ["Single points in def2-TZVPD and SMD water, with any CCSD(T) in a local approximation (DLPNO) and near its basis limit, on B3LYP-D4's structures and vibrations of the lowest forms that a learned potential proposed, at 25 °C. Any CCSD(T) has ωB97M-V's outer waters. All methods share their arrangements, which scatter by about 6 kJ/mol a solute, so small differences between members may be chance. Against 553 binding constants that were measured, or follow from measured constants, ωB97M-V's values with 12 outer waters were 2.5 powers of ten off on average (50% of their mean size), with a mean error of +1.8. The other methods' average misses were: PBE0-D3(BJ) 3.3, r²SCAN-D4 2.9, CCSD(T) 2.5 (on 131). Between like-charged cases that differ only in the ion or the ligand, the 2741 changes were off by 67% of their measured mean size, and 92% of the 1754 of a power of ten or more had the right sign. Within one oxidation state, the 2708 changes were off by 67% of their measured mean size, and 92% of the 1736 of a power of ten or more had the right sign. The check of ωB97M-V, whose marks were 2 powers of ten, 50% and 85%, was missed."], "members": [{"member": "Co", "note": "[Co(H₂O)₆]²⁺ + C₅HF₆O₂⁻ ⇌ [Co(C₅HF₆O₂)(H₂O)₄]⁺ + 2 H₂O.", "ωB97M-V": 5.7, "PBE0-D3(BJ)": 7.6, "r²SCAN-D4": 7.4}, {"member": "Ni", "note": "[Ni(H₂O)₆]²⁺ + C₅HF₆O₂⁻ ⇌ [Ni(C₅HF₆O₂)(H₂O)₄]⁺ + 2 H₂O.", "ωB97M-V": 7.3, "PBE0-D3(BJ)": 8.6, "r²SCAN-D4": 9.2}, {"member": "Cu", "note": "[Cu(H₂O)₆]²⁺ + C₅HF₆O₂⁻ ⇌ [Cu(C₅HF₆O₂)(H₂O)₄]⁺ + 2 H₂O.", "ωB97M-V": 5.8, "PBE0-D3(BJ)": 7.7, "r²SCAN-D4": 7.2}], "agreement": {"margin": 0.5, "all methods": {"on_each_member's_sign": {"agree": 3, "disagree": 0}, "on_each_pair's_order": {"agree": 2, "disagree": 0, "too_close_to_tell": 1}}, "PBE0-D3(BJ) against ωB97M-V": {"on_each_member's_sign": {"agree": 3, "disagree": 0}, "on_each_pair's_order": {"agree": 2, "disagree": 0, "too_close_to_tell": 1}, "mean_difference": 1.7, "mean_absolute_difference_as_percent_of_the_mean_size": 27.1, "mean_absolute_difference_in_changes_between_members_as_percent_of_their_mean_size": 37.5}, "r²SCAN-D4 against ωB97M-V": {"on_each_member's_sign": {"agree": 3, "disagree": 0}, "on_each_pair's_order": {"agree": 2, "disagree": 0, "too_close_to_tell": 1}, "mean_difference": 1.67, "mean_absolute_difference_as_percent_of_the_mean_size": 26.6, "mean_absolute_difference_in_changes_between_members_as_percent_of_their_mean_size": 31.2}}}, {"quantity": "log₁₀ K of binding, with no outer waters", "methods_and_checks": ["Single points in def2-TZVPD and SMD water, with any CCSD(T) in a local approximation (DLPNO) and near its basis limit, on B3LYP-D4's structures and vibrations of the lowest forms that a learned potential proposed, at 25 °C. Each species' form was chosen by ωB97M-V, allowing for outer waters, and so needn't be its lowest without them, or in another method. Against 553 binding constants that were measured, or follow from measured constants, ωB97M-V's values with no outer waters were 9.3 powers of ten off on average (185% of their mean size), with a mean error of +9.3. The other methods' average misses were: PBE0-D3(BJ) 10.0, r²SCAN-D4 10.1, LC-ωPBE-D3(BJ) 10.4, CCSD(T) 9.1 (on 188). Between like-charged cases that differ only in the ion or the ligand, the 2741 changes were off by 121% of their measured mean size, and 93% of the 1754 of a power of ten or more had the right sign. Within one oxidation state, the 2708 changes were off by 120% of their measured mean size, and 93% of the 1736 of a power of ten or more had the right sign. The check of ωB97M-V, whose marks were 2 powers of ten, 50% and 85%, was missed."], "members": [{"member": "Co", "note": "[Co(H₂O)₆]²⁺ + C₅HF₆O₂⁻ ⇌ [Co(C₅HF₆O₂)(H₂O)₄]⁺ + 2 H₂O.", "ωB97M-V": 7.1, "PBE0-D3(BJ)": 7.3, "r²SCAN-D4": 8.1, "LC-ωPBE-D3(BJ)": 7.6}, {"member": "Ni", "note": "[Ni(H₂O)₆]²⁺ + C₅HF₆O₂⁻ ⇌ [Ni(C₅HF₆O₂)(H₂O)₄]⁺ + 2 H₂O.", "ωB97M-V": 8.4, "PBE0-D3(BJ)": 8.3, "r²SCAN-D4": 8.9, "LC-ωPBE-D3(BJ)": 8.8}, {"member": "Cu", "note": "[Cu(H₂O)₆]²⁺ + C₅HF₆O₂⁻ ⇌ [Cu(C₅HF₆O₂)(H₂O)₄]⁺ + 2 H₂O.", "ωB97M-V": 8.7, "PBE0-D3(BJ)": 9.1, "r²SCAN-D4": 10.2, "LC-ωPBE-D3(BJ)": 9.7}], "agreement": {"margin": 0.5, "all methods": {"on_each_member's_sign": {"agree": 3, "disagree": 0}, "on_each_pair's_order": {"agree": 2, "disagree": 0, "too_close_to_tell": 1}}, "PBE0-D3(BJ) against ωB97M-V": {"on_each_member's_sign": {"agree": 3, "disagree": 0}, "on_each_pair's_order": {"agree": 2, "disagree": 0, "too_close_to_tell": 1}, "mean_difference": 0.167, "mean_absolute_difference_as_percent_of_the_mean_size": 2.9, "mean_absolute_difference_in_changes_between_members_as_percent_of_their_mean_size": 31.3}, "r²SCAN-D4 against ωB97M-V": {"on_each_member's_sign": {"agree": 3, "disagree": 0}, "on_each_pair's_order": {"agree": 2, "disagree": 0, "too_close_to_tell": 1}, "mean_difference": 1.0, "mean_absolute_difference_as_percent_of_the_mean_size": 12.4, "mean_absolute_difference_in_changes_between_members_as_percent_of_their_mean_size": 62.5}, "LC-ωPBE-D3(BJ) against ωB97M-V": {"on_each_member's_sign": {"agree": 3, "disagree": 0}, "on_each_pair's_order": {"agree": 2, "disagree": 0, "too_close_to_tell": 1}, "mean_difference": 0.633, "mean_absolute_difference_as_percent_of_the_mean_size": 7.9, "mean_absolute_difference_in_changes_between_members_as_percent_of_their_mean_size": 37.5}}}, {"quantity": "the product's shortest bond from the centre to that ligand, in Å", "methods_and_checks": ["B3LYP-D4 in C-PCM water, with no outer waters. Each species' form was chosen by ωB97M-V, allowing for outer waters, and so needn't be its lowest without them, or in another method."], "members": [{"member": "Co", "note": "In [Co(C₅HF₆O₂)(H₂O)₄]⁺.", "B3LYP-D4": 2.058}, {"member": "Ni", "note": "In [Ni(C₅HF₆O₂)(H₂O)₄]⁺.", "B3LYP-D4": 2.03}, {"member": "Cu", "note": "In [Cu(C₅HF₆O₂)(H₂O)₄]⁺.", "B3LYP-D4": 1.97}]}]}